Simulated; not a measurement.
{"formula": "Na2In2GeS6", "space_group": "Cc", "property": "relaxed structure and ground state", "method": {"name": "r²SCAN", "program": "VASP 6.6.1", "in_general": "The crystal is relaxed with density functional theory in VASP, a plane-wave PAW code, using r²SCAN, a meta-GGA functional, with spin. DFT starts from a learned potential's guess (PET-MAD or PET-OMat) where that lies near the starting structure, and from the starting structure too where the guess goes far. A few collinear magnetic orders are tried wherever a moment survives, and the relaxation keeps the starting symmetry unless such an order lowers it. All this is at 0 K, for perfectly ordered crystals, without zero-point energy, spin–orbit coupling, a Hubbard U or long-range dispersion forces. VASP gives the energies, forces and stresses, and our own optimiser moves the atoms and the cell, with the stress corrected for the finite cutoff."}, "structure": {"cell": {"a": 12.154, "b": 7.922, "c": 12.405, "beta": 108.7}, "sites": [["Na", "4a", 0, 0.0727, 0], ["Na", "4a", 0.222, 0.2899, 0.6768], ["In", "4a", 0.0445, 0.4166, 0.3169], ["In", "4a", 0.3618, 0.0576, 0.0128], ["Ge", "4a", 0.2979, 0.2207, 0.2568], ["S", "4a", 0.0244, 0.2787, 0.4866], ["S", "4a", 0.2217, -0.0023, 0.8182], ["S", "4a", 0.2227, 0.2389, 0.0701], ["S", "4a", 0.255, 0.4533, 0.3372], ["S", "4a", 0.4225, 0.1976, 0.6318], ["S", "4a", 0.49, 0.2229, 0.3079]], "relaxed_in": "r²SCAN", "starting_structure": "a measured one from the Crystallography Open Database", "before_relaxation": {"space_group": "Cc", "cell": {"a": 12.165, "b": 7.821, "c": 12.236, "beta": 108.66}, "sites": [["Na", "4a", 0, 0.0716, 0], ["Na", "4a", 0.2191, 0.316, 0.6571], ["In", "4a", 0.0347, 0.4207, 0.3075], ["In", "4a", 0.3517, 0.0651, 0.0025], ["Ge", "4a", 0.2895, 0.2224, 0.2519], ["S", "4a", 0.0154, 0.2778, 0.4767], ["S", "4a", 0.2127, 0.0024, 0.807], ["S", "4a", 0.2176, 0.2513, 0.0634], ["S", "4a", 0.2451, 0.4546, 0.3344], ["S", "4a", 0.4148, 0.1922, 0.6213], ["S", "4a", 0.4804, 0.2276, 0.3013]]}}, "values": {"volume_Å3_per_atom": 25.71, "density_g_per_cm3": 3.17, "formation_energy_eV_per_atom": -0.928, "cohesive_energy_eV_per_atom": 3.51, "band_gap_eV": 2.81, "least_direct_gap_eV": 2.81, "magnetic_order": "none"}, "measured": ["Measured at an unlisted temperature: a = 12.165 Å, b = 7.821 Å, c = 12.236 Å and β = 108.66° (Yohannan and Vidyasagar, Journal of Solid State Chemistry, 2016; COD 1561503). The relaxed volume is 2.6% larger. In the measured cell, the relaxed fractional coordinates put every atom within 0.27 Å of its measured place."], "notes_on_the_results": {"notes": ["Relaxed Na₂In₂GeS₆: space group Cc, 22 atoms in the primitive cell, 25.71 Å³ per atom, 3.17 g/cm³", "Neighbours: Na1 has 5 S at 2.80 to 3.02 Å [distorted NaS₅ trigonal bipyramid]. Na2 has 4 S (1 at 2.77, 2 at 2.78 and 1 at 2.90 Å) [NaS₄, with angles of 95 to 121°]. In1 and In2 have 4 S at 2.45 to 2.51 Å [InS₄ tetrahedron, angles 94 to 116°]. Ge has 4 S (1 at 2.20, 2 at 2.21 and 1 at 2.23 Å) [GeS₄ tetrahedron, angles 104 to 115°]. S1 and S5 have 2 In at 2.45 to 2.47 Å (101 to 103° apart) and 2 Na at 2.77 to 2.81 Å. S2, S3 and S6 have 1 Ge at 2.20 to 2.21 Å, 1 In at 2.49 to 2.51 Å (Ge–S–In 100 to 104°) and 1 Na at 2.85 to 2.90 Å. S4 has 1 Ge at 2.23 Å, 1 In at 2.51 Å and 2 Na at 2.78 and 3.02 Å. The shortest In–Ge distance is 3.60 Å, Na–Ge 3.61 Å, In–In 3.79 Å and Na–In 3.93 Å.", "DFT ends in this structure both from the starting structure and from a learned potential's guess.", "Formation energy: −0.928 eV per atom, from bcc Na (space group Im-3m), tetragonal In (space group I4/mmm), Ge (space group Fd-3m) and orthorhombic S₈ (space group Fddd).", "Magnetism: no moments survive from a start with parallel spins.", "Band gap (r²SCAN): 2.81 eV, direct, at Γ."]}, "run_times": {"this_calculation": ["The learned potential PET-MAD, first guess at the structure, which DFT may not use (22 atoms): 15 s on 4 vCPUs (AMD EPYC).", "VASP, r²SCAN single point, 3 runs (22 atoms): from 2.9 min (15 k-points, spin-polarised, light settings) to 9.7 min (48 k-points) on 16 vCPUs, summing to 19 min.", "The learned potential PET-OMat, finite-difference Hessian to precondition DFT's relaxation, 2 runs (22 atoms): 9 to 10 s each on 4 vCPUs (AMD EPYC).", "VASP, r²SCAN relaxation, 2 runs (22 atoms): 10 min (9 k-points, 5 steps) and 13 min (15 k-points, 3 steps) on 16 vCPUs (AMD EPYC).", "VASP, r²SCAN single point with band energies (22 atoms, 24 k-points, bands at 55 k-points): 28 min on 16 vCPUs (AMD EPYC).", "Together these used 19 vCPU-hours."]}}